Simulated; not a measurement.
{"title": "A matched pair for the selective deposition of W: WCl₅, with no inhibitor, on TiN(100) and on Al₂O₃", "precursor": "WCl₅ [tungsten pentachloride]", "co-reactant": "H₂ [hydrogen]", "series": ["Selective deposition: each precursor, with no inhibitor, on two surfaces. The first is bare TiN(100), and the second is amorphous Al₂O₃ with 7.2 OH per nm²"], "method": "Plane-wave PAW DFT, on periodic slabs. Learned potentials quenched any glass and proposed the poses and paths, and r²SCAN+rVV10 refined the lowest, so it gives the structures, bond lengths and charges. The other functionals' energies are single points on those structures, with hybrids only where the slab has a gap. A lower pose or path may exist, and only a few sorts of first reaction were searched.", "known_errors": "Such calculations failed our test of whether they predict a measured selectivity. A kinetic rule, which we fixed beforehand, turned their energies into a call of growth on one surface, on the other, or with no selectivity. It was right for 22 of 50 published cases (44%), where always saying “no selectivity” is right for 25. Of the 25 selective cases it got 6 and had 3 backwards, and it called 9 of the other 25 selective. Where all the functionals agreed it was right for 19 of 38. On 24 further cases it got 11, as does that same guess. This tests the slabs, the energies and that rule together, and says nothing of any one energy's accuracy. The simpler comparisons of rates that are given here weren't tested themselves, and neither they nor the methods' agreement should be read as a forecast of whether or where a film grows. Each surface is one small, ideal patch, which is taken to stay as it is. A rate is that of the most reactive site that was found, however scarce, so a face with few such sites can seem as reactive as one with many. Steps, grain boundaries, dirt, later reactions, the precursor's decomposition in the gas and the growth of nuclei are left out, so a ratio of first steps' rates isn't a film's selectivity. This method's transition states missed our check against measurements: r²SCAN+rVV10 put 18 of 19, mostly of small molecules on silicon and metals, lower against the gas than experiments do, and was off by 0.38 eV on average (76% of their mean size, or 3.7 decades in a rate at 250 °C), and rev-vdW-DF2 by 0.30 eV (59%). A second check judged r²SCAN+rVV10's mean errors by pass marks that we fixed beforehand. Its measurements are mostly of small molecules, and its desorptions mostly of weakly bound ones, near 200 K. The 55 free-energy barriers to desorption from metals were 22% off, mostly too high, which passes, but is no better than guessing one value for all (rev-vdW-DF2 was 30% off, mostly too low, and misses). Without Au and Ag r²SCAN+rVV10's error is 32%, which would miss. The 31 on bare oxides and graphite were 18% off, which passes (rev-vdW-DF2 was 29% off, and misses). The 20 prefactors of desorption were 1.5 decades off, mostly too high, which only just passes, but is no better than guessing one value for all. The 16 free-energy barriers to a first reaction on metals were 26% off, mostly too low, which misses (rev-vdW-DF2 was 26% off, mostly too low, and misses). The 14 free-energy barriers to a layer's decomposition on metals were 51% off, mostly too high, which misses, and is no better than guessing one value for all (rev-vdW-DF2 was 50% off, and misses). The worst was four times too high, in a perfect layer that left its fragments no free site, and 3 more layers gave no value. The 10 chances that a precursor reacts at a collision were 4.2 decades off, too high in 8, which misses, and is no better than guessing one value for all (rev-vdW-DF2 was 4.0 decades off, too high in 8, and misses). About half of those references are our estimates from the dose that saturates a face, whereas the calculation is for its best site. The 12 chances that H₂ or CH₄ reacts at a collision with a metal were 1.6 decades off, too high in 12, which passes (rev-vdW-DF2 was 1.0 decades off, too high in 10, and passes). The 43 full layers' densities were 27% off, which misses. On metals the outcome was right for 42 of 43 molecules that react on heating, and 18 of 27 that leave whole, which misses. Another 5 of its slowest cases hadn't ended. No rate was checked for a precursor of Mo, Ru or Hf, on a native oxide, or for any precursor on a layer. The Al₂O₃ slab isn't in its lowest form. The values here count from the slab as it was prepared, unless they say otherwise.", "definitions": "Energies are electronic ones, in eV, with no zero-point term. A binding energy, a top and a reaction energy count from the surface and the molecule apart, and are negative where they lie lower. A reaction's top is its highest saddle, or what stands in for one, and its products may lie higher still. Its barrier is that top above the whole molecule's bound state, as it's given. No barrier was searched between that state and the gas or a path's start, so the desorption barrier is taken as the binding's size. A reaction's values are those of the site where its path was followed, and its product may lie lower at another. A table of the fastest reaction's rates takes each method's own fastest at each temperature. A star marks what is bound to the surface, and ·H a molecule or ligand that has taken up a hydrogen.", "rates": {"about": "Rates are by transition-state theory, from each named method's energies on r²SCAN+rVV10's structures, with a value for each temperature. The spread is the range of the methods' logarithms. rev-vdW-DF2 and optB88-vdW are close kin, so their agreement shows little. Gases are ideal, with their translation, rigid rotation, symmetry number and spin. Calculated vibrations are r²SCAN+rVV10's harmonic ones, of the whole molecule and of the surface's light atoms that it engages. A small imaginary one counts as real, and any under 50 cm⁻¹ is raised to that. Estimated vibrations come from a rule of ours, which turns a gas's rigid motions into soft vibrations and is fitted to calculated ones, so their prefactors are only typical ones. On 919 calculated states, most of them outside that fit, it misses the free energy's thermal part by 12% on average (about 13-fold in a rate at 280 °C), and by far more with bulky ligands, so it's shifted to match a like calculated state where there is one. Every site is taken to cover 0.2 nm², to match the calculated one, to ignore its neighbours and to trap each molecule that strikes it while it's empty. Desorption follows from that by detailed balance. “At once” marks a constant over kT/h, about 10¹³ s⁻¹, where this theory fails and no spread is given. A reaction's rate is how fast an unreacted site is converted for good, if that were its only reaction. A product can fall back until its by-product leaves, or until a further step uses it up, which is assumed to take a second. Only the time that a site spends unreacted is counted, so a rate can exceed that step's. An H atom that splits off an arriving molecule on a metal is assumed not to return. The rate includes the wait for a molecule, so it can't exceed the collisions, and methods that all reach that limit may still differ on the barrier. Tunnelling, other conformers and a weakly bound molecule's free gliding are left out, so the spread isn't the whole error. These are single steps on an ideal face, and not rates of growth.", "celsius": [250, 400, 550], "pressures_Pa": {"precursor": 10, "co-reactant": 100}}, "surfaces": {"TiN(100)": {"is": "bare TiN(100)", "work_function_eV": {"r²SCAN+rVV10": 2.79}}, "Al₂O₃": {"is": "amorphous Al₂O₃ with 7.2 OH per nm²", "note": "This is one patch of 1.1 nm² of one glass, whose sites differ from each other and from other patches'.", "slab's_band_edges_from_the_vacuum_eV": {"r²SCAN+rVV10": {"highest_filled": -6.72, "lowest_empty": -2.14}, "HSE06-D3(BJ)": {"highest_filled": -7.6, "lowest_empty": -1.92}}}}, "precursor_on_the_clean_surfaces": {"TiN(100)": {"cell": "1.16 nm², 104 atoms before the gas, 3×3 k-points and 510 eV", "whole_molecule": {"held_by": "1 bond between its W and the face's N and 4 bonds between its Cl and the face's Ti", "shortest_distances_Å": {"its W to the face's N": 2.14, "its Cl to the face's Ti": 2.42}, "its_most_stretched_bond": "W–Cl, by 9%", "bader_charge_of_the_bound_molecule_e": -1.29, "binding_energy_eV": {"r²SCAN+rVV10": -5.82, "rev-vdW-DF2": -5.18, "optB88-vdW": -5.33, "spread": "0.64 eV (11%)"}, "vibrations": "calculated", "desorption": {"log10_prefactor_per_second_at_400_C": 19.2, "log10_rate_constant_per_second": {"r²SCAN+rVV10": [-35.5, -23.3, -15.6], "rev-vdW-DF2": [-29.3, -18.5, -11.6], "optB88-vdW": [-30.8, -19.7, -12.6], "spread": [6.2, 4.8, 4.0]}}}, "fastest_reaction_by_r²SCAN+rVV10_at_400_C": {"equation": "WCl₅ → WCl₄* + Cl*", "doubts": ["Some of these results are doubtful; see the notes after them."], "sort": "scission of its W–Cl bond", "lengths_at_its_top_Å": {"W–Cl, parting": 3.32}, "bader_charge_of_the_gas's_atoms_at_its_end_e": -1.61, "reaction_energy_eV": {"r²SCAN+rVV10": -5.9, "rev-vdW-DF2": -5.25, "optB88-vdW": -5.43, "spread": "0.65 eV (11%)"}, "vibrations": "calculated", "log10_prefactor_per_second_at_400_C": 12.8, "notes_on_the_results": {"doubts": ["By r²SCAN+rVV10 at 400 °C its product mostly falls back, so its rate rests on the assumed further step, and would be higher if that is quicker."]}}}, "Al₂O₃": {"cell": "1.11 nm², 111 atoms before the gas, 1×1 k-points and 540 eV", "doubts": ["Some of these results are doubtful; see the notes after them."], "whole_molecule": {"held_by": "1 bond between its W and the face's O and 4 hydrogen bonds between its Cl and the face's H", "shortest_distances_Å": {"its W to the face's O": 1.79, "its Cl to the face's H": 2.18}, "its_most_stretched_bond": "W–Cl, by 13%", "bader_charge_of_the_bound_molecule_e": -0.5, "binding_energy_eV": {"r²SCAN+rVV10": -2.66, "rev-vdW-DF2": -2.24, "optB88-vdW": -2.47, "HSE06-D3(BJ)": -2.87, "ωB97M-V": -2.92, "spread": "0.68 eV (26%)"}, "vibrations": "calculated", "desorption": {"log10_prefactor_per_second_at_400_C": 18.2, "log10_rate_constant_per_second": {"r²SCAN+rVV10": [-5.6, -0.3, 3.0], "rev-vdW-DF2": [-1.6, 2.8, 5.6], "optB88-vdW": [-3.8, 1.1, 4.2], "HSE06-D3(BJ)": [-7.7, -1.9, 1.7], "ωB97M-V": [-8.2, -2.3, 1.4], "spread": [6.6, 5.1, 4.2]}}}, "fastest_reaction_by_r²SCAN+rVV10_at_400_C": {"equation": "O–H* + WCl₅ → O–WCl₄* + HCl", "doubts": ["Some of these results are doubtful; see the notes after them."], "sort": "exchange of its Cl with the face's O–H", "lengths_at_its_top_Å": {"O–H, parting": 1.29, "H–Cl, forming": 1.49, "W–O, forming": 1.86}, "reaction_energy_with_the_by_product_in_the_gas_eV": {"r²SCAN+rVV10": -1.63, "rev-vdW-DF2": -1.47, "optB88-vdW": -1.64, "HSE06-D3(BJ)": -1.86, "spread": "0.39 eV (24%)"}, "desorption_barrier_of_the_by_product_eV": {"r²SCAN+rVV10": 0.49, "rev-vdW-DF2": 0.42, "optB88-vdW": 0.5, "HSE06-D3(BJ)": 0.5, "spread": "0.08 eV (16%)"}, "vibrations": "calculated", "log10_prefactor_per_second_at_400_C": 13.6, "notes_on_the_results": {"doubts": ["Another proposed path, which might be lower, came to nothing in DFT."]}}, "other_reactions": [{"equation": "WCl₅ → WCl₄* + Cl*", "doubts": ["Some of these results are doubtful; see the notes after them."], "r²SCAN+rVV10": {"reaction_energy_eV": -1.82}, "notes_on_the_results": {"doubts": ["At 400 °C its product mostly falls back.", "Its product is only a shoulder just past the saddle, and no settled form of it was found.", "Its top has no imaginary vibration among the atoms that were moved, so it's very flat, or needs more of the face to move."]}}], "notes_on_the_results": {"doubts": ["2 of the face's protons moved to, or well towards, another atom under the bound molecule. The binding includes that, and no barrier to it was searched for."]}}}, "co_reactant_on_the_clean_surface": {"TiN(100)": {"cell": "1.16 nm², 104 atoms before the gas, 3×3 k-points and 510 eV", "whole_molecule": {"held_by": "no bond or hydrogen bond, going by distances", "shortest_distances_Å": {"its H to the face's Ti": 2.24}, "bader_charge_of_the_bound_molecule_e": -0.02, "binding_energy_eV": {"r²SCAN+rVV10": -0.18, "rev-vdW-DF2": -0.12, "optB88-vdW": -0.13, "spread": "0.06 eV (33%)"}, "vibrations": "calculated", "desorption": {"log10_rate_constant_per_second": {"r²SCAN+rVV10": ["at once", "at once", "at once"], "rev-vdW-DF2": ["at once", "at once", "at once"], "optB88-vdW": ["at once", "at once", "at once"]}}}, "fastest_reaction_by_r²SCAN+rVV10_at_400_C": {"equation": "H₂ → H* + H*, on the face's metal atoms", "doubts": ["Some of these results are doubtful; see the notes after them."], "sort": "scission of its H–H bond on the face's metal atoms", "lengths_at_its_top_Å": {"H–H, parting": 1.4}, "bader_charge_of_the_gas's_atoms_at_its_end_e": -1.01, "barrier_eV": {"r²SCAN+rVV10": 1.18, "rev-vdW-DF2": 1.27, "optB88-vdW": 1.26, "spread": "0.09 eV (8%)"}, "top_eV": {"r²SCAN+rVV10": 1.01, "rev-vdW-DF2": 1.16, "optB88-vdW": 1.13, "spread": "0.15 eV (15%)"}, "reaction_energy_eV": {"r²SCAN+rVV10": 0.34, "rev-vdW-DF2": 0.64, "optB88-vdW": 0.52, "spread": "0.30 eV (88%)"}, "vibrations": "calculated", "log10_prefactor_per_second_at_400_C": 12.2, "notes_on_the_results": {"doubts": ["By r²SCAN+rVV10 at 400 °C its H could return within a second, so its rate holds only if that H is carried off."]}}, "log10_rate_of_the_fastest_reaction_per_site_per_second": {"r²SCAN+rVV10": [-5.1, -3.0, -1.7], "rev-vdW-DF2": [-6.6, -4.2, -2.6], "optB88-vdW": [-6.3, -4.0, -2.5], "spread": [1.5, 1.2, 0.9]}, "other_reactions": [{"equation": "H₂ → H* + H*, with one H going to the face's N", "r²SCAN+rVV10": {"top_eV": 0.68, "reaction_energy_eV": 0.59}, "notes_on_the_results": {"doubts": ["At 400 °C its product mostly falls back."]}}]}}, "co_reactant_on_what_the_precursor_leaves_at_250_C": {"Al₂O₃": {"cell": "1.11 nm², 115 atoms before the gas, 1×1 k-points and 540 eV", "whole_molecule": {"held_by": "no bond or hydrogen bond, going by distances", "shortest_distances_Å": {"its H to the face's W": 2.49}, "bader_charge_of_the_bound_molecule_e": 0.02, "binding_energy_eV": {"r²SCAN+rVV10": -0.02, "rev-vdW-DF2": 0.05, "optB88-vdW": 0.03, "HSE06-D3(BJ)": -0.01, "ωB97M-V": -0.08, "spread": "0.13 eV"}, "vibrations": "calculated", "desorption": {"log10_rate_constant_per_second": {"r²SCAN+rVV10": ["at once", "at once", "at once"], "rev-vdW-DF2": ["at once", "at once", "at once"], "optB88-vdW": ["at once", "at once", "at once"], "HSE06-D3(BJ)": ["at once", "at once", "at once"], "ωB97M-V": ["at once", "at once", "at once"]}}}, "fastest_reaction_by_r²SCAN+rVV10_at_400_C": {"equation": "WCl₄* + H₂ → WHCl₃* + HCl", "sort": "transfer of its hydrogen to the fragment's Cl", "lengths_at_its_top_Å": {"H–H, parting": 0.91, "H–Cl, forming": 1.66, "W–H, forming": 1.87}, "barrier_eV": {"r²SCAN+rVV10": 1.02, "rev-vdW-DF2": 0.94, "optB88-vdW": 0.98, "HSE06-D3(BJ)": 1.0, "ωB97M-V": 1.23, "spread": "0.29 eV (28%)"}, "top_eV": {"r²SCAN+rVV10": 1.0, "rev-vdW-DF2": 1.0, "optB88-vdW": 1.01, "HSE06-D3(BJ)": 0.99, "ωB97M-V": 1.15, "spread": "0.16 eV (16%)"}, "reaction_energy_with_the_by_product_in_the_gas_eV": {"r²SCAN+rVV10": 1.02, "rev-vdW-DF2": 1.01, "optB88-vdW": 1.05, "HSE06-D3(BJ)": 0.89, "ωB97M-V": 0.8, "spread": "0.25 eV (25%)"}, "desorption_barrier_of_the_by_product_eV": {"r²SCAN+rVV10": 0.49, "rev-vdW-DF2": 0.44, "optB88-vdW": 0.52, "HSE06-D3(BJ)": 0.51, "ωB97M-V": 0.43, "spread": "0.09 eV (18%)"}, "vibrations": "calculated", "log10_prefactor_per_second_at_400_C": 11.6}, "log10_rate_of_the_fastest_reaction_per_site_per_second": {"r²SCAN+rVV10": [-6.6, -4.3, -2.9], "rev-vdW-DF2": [-6.5, -4.3, -2.9], "optB88-vdW": [-6.6, -4.4, -2.9], "HSE06-D3(BJ)": [-6.4, -4.2, -2.8], "ωB97M-V": [-8.0, -5.4, -3.8], "spread": [1.6, 1.2, 1.0]}}}, "comparison": {"about": "These are calculated steps on ideal slabs, and no forecast of whether or where a film grows, even where the methods agree. A rule that we built on such steps called 22 of 50 published cases of selective deposition rightly (44%), where always saying “no selectivity” gets 25. What follows comes from the same states as the rates above. The precursor's uptake is how often an empty site gains it for at least a second. Where the bound molecule stays that long, every collision is assumed to count, less any that a calculated saddle before that state turns back. Otherwise it's the collisions times the chance of its likeliest reaction that leaves its central atom there. It has a range where a product can fall back or carry that atom off, or where the whole molecule, if it ignored its neighbours, would fill most sites but leaves within a second, as the further step that uses that state up takes a second or no time. Where r²SCAN+rVV10 has a by-product leave within that second, its calculated exit is the further step, and gives no range.", "log10_of_the_precursor's_uptake_on_TiN(100)_over_that_on_Al₂O₃": {"r²SCAN+rVV10": [0.0, 0.0, 0.0], "rev-vdW-DF2": [0.0, 0.0, 0.0], "optB88-vdW": [0.0, 0.0, 0.0], "spread": [0.0, 0.0, 0.0]}, "at_400_C": "By r²SCAN+rVV10, on TiN(100) the precursor binds by 5.8 eV and stays, and is assumed to be taken up at every collision, which is an upper limit, as any barrier on its way in is left out. On Al₂O₃ the precursor binds by 2.7 eV and stays, and is assumed to be taken up at every collision, which is an upper limit, as any barrier on its way in is left out. Its calculated uptake is within tenfold on the two by all 3 methods. It's over 1 s⁻¹ on both by all 3 methods."}}